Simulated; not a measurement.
{"series": "IrCp(CO)2* + O* → Ir(cyclo[CCHCHCHCH])(CO)2* + OH* (Cp is cyclopentadienyl, C5H5), on the clean faces of conductors", "what_changes": "the face", "about": "These values are gathered from the members' own records, and the series may have further members that aren't given here. A pair of members is compared in the methods that have both. The methods disagree on it if two put it in opposite orders, each by more than any stated margin, and it's otherwise too close to tell if one is within that margin. Signs are counted likewise. A percentage is null where the mean size is within the margin. Agreement between methods doesn't show that they're right.", "quantities": [{"quantity": "the reaction's energy, in eV", "methods_and_checks": ["Plane-wave PAW DFT. rev-vdW-DF2 made the structures and vibrations, from starts that learned potentials proposed, and r²SCAN+rVV10, optB88-vdW and RPBE are single points on those structures. optB88-vdW is close kin to rev-vdW-DF2, so their agreement shows little, and RPBE has no dispersion, so it binds large fragments too weakly. A star marks what is adsorbed. Each fragment is alone in its cell on a clean face, where a film that grows is crowded and rough. Energies are electronic, with no zero-point energy unless they say so. Against 9 binding energies of H, O and small molecules on Ru, Rh and Ir, derived from measurements, the mean absolute error was 0.33 eV (29% of the mean size) in rev-vdW-DF2, 0.49 (43%) in r²SCAN+rVV10, 0.33 (29%) in optB88-vdW and 0.29 (25%) in RPBE. In rev-vdW-DF2, all of them were too strong. RPBE's error is mostly that of NH₃ and two alkanes, which it binds too weakly or not at all. In rev-vdW-DF2, 7 differences between them of over 0.2 eV (0.61 on average) were 25% off, and 100% had the right sign. So rev-vdW-DF2 missed our pass mark (0.2 eV and 25%, with differences under 50% off and 85% right in sign). Trends between faces are barely tested. No measured case had a halogen, a precursor or a large ligand, or was on Mo or a compound. In all 26 whole reactions that were checked against tabulated enthalpies (of metal halides, carbonyls and RuO₄), all four methods put the way from the gaseous precursor to the film too far uphill, by a mean 1.6 to 1.9 eV a molecule (47% to 57% of the mean size). Their spread doesn't show this error, and how it's shared among the steps is unknown."], "members": [{"member": "Ir(100)", "note": "IrCp(CO)2* has a ring that lies on the slab, and holds its Ir by only one carbon, so it's well on the way to splitting. Ir(cyclo[CCHCHCHCH])(CO)2* has a ring that lies on the slab, and holds its Ir by only one carbon, so it's well on the way to splitting.", "rev-vdW-DF2": -0.62, "r²SCAN+rVV10": -0.73, "optB88-vdW": -0.59, "RPBE": -0.63}, {"member": "Ir(111)", "note": "IrCp(CO)2* has a ring that lies on the slab, and holds its Ir by only one carbon, so it's well on the way to splitting. Ir(cyclo[CCHCHCHCH])(CO)2* has a ring that lies on the slab, and holds its Ir by only one carbon, so it's well on the way to splitting.", "rev-vdW-DF2": -0.08, "r²SCAN+rVV10": -0.15, "optB88-vdW": -0.04, "RPBE": -0.11}, {"member": "Ir(211)", "note": "IrCp(CO)2* has a ring that lies on the slab, and holds its Ir by only one carbon, so it's well on the way to splitting. IrCp(CO)2* has a pose 0.35 eV lower in rev-vdW-DF2 that counts as broken, though its Ir–C distance is only 2.79 Å, so its energy depends on where a bond is taken to end. Ir(cyclo[CCHCHCHCH])(CO)2* has a ring that lies on the slab, and holds its Ir by only one carbon, so it's well on the way to splitting.", "rev-vdW-DF2": -0.47, "r²SCAN+rVV10": -0.57, "optB88-vdW": -0.39, "RPBE": -0.53}], "agreement": {"margin": 0.05, "all methods but RPBE": {"on_each_member's_sign": {"agree": 2, "disagree": 0, "too_close_to_tell": 1}, "on_each_pair's_order": {"agree": 3, "disagree": 0}}, "all methods": {"on_each_member's_sign": {"agree": 2, "disagree": 0, "too_close_to_tell": 1}, "on_each_pair's_order": {"agree": 3, "disagree": 0}}, "r²SCAN+rVV10 against rev-vdW-DF2": {"on_each_member's_sign": {"agree": 3, "disagree": 0}, "on_each_pair's_order": {"agree": 3, "disagree": 0}, "mean_difference": -0.0933, "mean_absolute_difference_as_percent_of_the_mean_size": 23.9, "mean_absolute_difference_in_changes_between_members_as_percent_of_their_mean_size": 7.4}, "optB88-vdW against rev-vdW-DF2": {"on_each_member's_sign": {"agree": 2, "disagree": 0, "too_close_to_tell": 1}, "on_each_pair's_order": {"agree": 3, "disagree": 0}, "mean_difference": 0.05, "mean_absolute_difference_as_percent_of_the_mean_size": 12.8, "mean_absolute_difference_in_changes_between_members_as_percent_of_their_mean_size": 9.3}, "RPBE against rev-vdW-DF2": {"on_each_member's_sign": {"agree": 3, "disagree": 0}, "on_each_pair's_order": {"agree": 3, "disagree": 0}, "mean_difference": -0.0333, "mean_absolute_difference_as_percent_of_the_mean_size": 8.5, "mean_absolute_difference_in_changes_between_members_as_percent_of_their_mean_size": 9.3}}}, {"quantity": "the barrier, as the rise from the reactants to the highest of them, the top and the products, in eV", "methods_and_checks": ["Plane-wave PAW DFT. rev-vdW-DF2 made the structures and vibrations, from starts that learned potentials proposed, and r²SCAN+rVV10, optB88-vdW and RPBE are single points on those structures. optB88-vdW is close kin to rev-vdW-DF2, so their agreement shows little, and RPBE has no dispersion, so it binds large fragments too weakly. A star marks what is adsorbed. Each fragment is alone in its cell on a clean face, where a film that grows is crowded and rough. Energies are electronic, with no zero-point energy unless they say so. Against 15 barriers of small molecules on Ru, Rh, Ir and NiAl, derived from measurements (three are those of functionals that match molecular beams, one of them RPBE), the mean absolute error was 0.41 eV (46% of the mean size) in rev-vdW-DF2, 0.50 (55%) in r²SCAN+rVV10, 0.35 (39%) in optB88-vdW and 0.16 (18%) in RPBE. On average rev-vdW-DF2 put the 7 from the gas 0.56 eV (77%) too low, the 5 splittings on the surface 0.29 eV (31%) too low and the 3 recombinations 0.28 eV (22%) too high. In rev-vdW-DF2, 29 differences between them of over 0.2 eV (0.87 on average) were 58% off, and 86% had the right sign. So rev-vdW-DF2 missed our pass mark (0.2 eV and 25%, with differences under 50% off and 85% right in sign). RPBE met it. Trends between faces are barely tested. No measured case had a halogen, a precursor or a large ligand, or was on Mo or a silicide. In all 26 whole reactions that were checked against tabulated enthalpies (of metal halides, carbonyls and RuO₄), all four methods put the way from the gaseous precursor to the film too far uphill, by a mean 1.6 to 1.9 eV a molecule (47% to 57% of the mean size). Their spread doesn't show this error, and how it's shared among the steps is unknown."], "members": [{"member": "Ir(100)", "note": "IrCp(CO)2* has a ring that lies on the slab, and holds its Ir by only one carbon, so it's well on the way to splitting. Ir(cyclo[CCHCHCHCH])(CO)2* has a ring that lies on the slab, and holds its Ir by only one carbon, so it's well on the way to splitting.", "rev-vdW-DF2": 1.4, "r²SCAN+rVV10": 1.35, "optB88-vdW": 1.53, "RPBE": 1.54}, {"member": "Ir(111)", "note": "IrCp(CO)2* has a ring that lies on the slab, and holds its Ir by only one carbon, so it's well on the way to splitting. Ir(cyclo[CCHCHCHCH])(CO)2* has a ring that lies on the slab, and holds its Ir by only one carbon, so it's well on the way to splitting.", "rev-vdW-DF2": 1.3, "r²SCAN+rVV10": 1.42, "optB88-vdW": 1.27, "RPBE": 1.21}, {"member": "Ir(211)", "note": "IrCp(CO)2* has a ring that lies on the slab, and holds its Ir by only one carbon, so it's well on the way to splitting. IrCp(CO)2* has a pose 0.35 eV lower in rev-vdW-DF2 that counts as broken, though its Ir–C distance is only 2.79 Å, so its energy depends on where a bond is taken to end. Ir(cyclo[CCHCHCHCH])(CO)2* has a ring that lies on the slab, and holds its Ir by only one carbon, so it's well on the way to splitting.", "rev-vdW-DF2": 2.16, "r²SCAN+rVV10": 2.21, "optB88-vdW": 2.23, "RPBE": 2.41}], "agreement": {"margin": 0.05, "all methods but RPBE": {"on_each_member's_sign": {"agree": 3, "disagree": 0}, "on_each_pair's_order": {"agree": 2, "disagree": 1}}, "all methods": {"on_each_member's_sign": {"agree": 3, "disagree": 0}, "on_each_pair's_order": {"agree": 2, "disagree": 1}}, "r²SCAN+rVV10 against rev-vdW-DF2": {"on_each_member's_sign": {"agree": 3, "disagree": 0}, "on_each_pair's_order": {"agree": 2, "disagree": 1}, "mean_difference": 0.04, "mean_absolute_difference_as_percent_of_the_mean_size": 4.5, "mean_absolute_difference_in_changes_between_members_as_percent_of_their_mean_size": 19.8}, "optB88-vdW against rev-vdW-DF2": {"on_each_member's_sign": {"agree": 3, "disagree": 0}, "on_each_pair's_order": {"agree": 3, "disagree": 0}, "mean_difference": 0.0567, "mean_absolute_difference_as_percent_of_the_mean_size": 4.7, "mean_absolute_difference_in_changes_between_members_as_percent_of_their_mean_size": 18.6}, "RPBE against rev-vdW-DF2": {"on_each_member's_sign": {"agree": 3, "disagree": 0}, "on_each_pair's_order": {"agree": 3, "disagree": 0}, "mean_difference": 0.1, "mean_absolute_difference_as_percent_of_the_mean_size": 9.9, "mean_absolute_difference_in_changes_between_members_as_percent_of_their_mean_size": 39.5}}}]}